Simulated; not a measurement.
{"formula": "Cs3MnI5", "space_group": "I4/mcm", "property": "effective masses", "method": {"name": "r²SCAN+U+rVV10 without spin–orbit coupling or phonons, as the bare bands' conductivity masses, averaged over each edge's carriers at 300 K", "program": "The DFT code and BoltzTraP2 26.3.1"}, "notes": ["A carrier's mass is the harmonic mean over directions.", "The distance to the next band is the least at one k-point, among the states within 0.1 eV of the edge.", "A density-of-states mass is that of one band with both spins which would hold as many carriers.", "Spin–orbit coupling on its heavy atoms can change the masses markedly.", "The moments are held in their order, which a real crystal may have lost at 300 K. Another order, even of nearly the same energy, can halve or double a heavy mass.", "These masses can depend strongly on the U, and with the same U two codes differed by a quarter in one of our tests. Real carriers in such a crystal may hop as small polarons, which are left out.", "Coordinates of k are in the reciprocal axes of the conventional cell.", "The remaining notes are on the crystal's structure and ground state.", "In our tests on five chlorides and bromides, the gap in r²SCAN with a U was up to 1.5 eV too narrow.", "With spin–orbit coupling a gap in r²SCAN+U+rVV10 is usually too narrow, so it needn't be nearer the real one than the gap without.", "r²SCAN+U+rVV10 can choose the wrong magnetic order, or give one to a crystal that really has none."], "caution": "Some of these results are doubtful; see the notes after them.", "structure": {"cell": {"a": 10.031, "c": 16.565}, "sites": [["Cs", "4a", 0, 0, 0.25], ["Cs", "8h", 0.1512, 0.6512, 0], ["Mn", "4b", 0, 0.5, 0.25], ["I", "4c", 0, 0, 0], ["I", "16l", 0.1524, 0.6524, 0.3478]], "relaxed_in": "r²SCAN+U+rVV10 (U = 1.7 eV on Mn)", "starting_structure": "a calculated one from the Materials Project"}, "values": {"electron_mass_mₑ": 5.1, "electron_masses_by_direction_mₑ": {"in the ab plane": 13, "along c": 2.3}, "electron_density_of_states_mass_mₑ": 3.1, "effective_density_of_conduction_states_at_300_K_per_cm3": 1.4e+20, "conduction_bottom_at": "zone-boundary point k = (0, 0, 1)", "distance_to_the_next_conduction_band_of_its_spin_eV": 0.02, "distance_to_the_conduction_bottom_of_the_other_spin_eV": 0.4, "hole_mass_mₑ": 3.5, "hole_masses_by_direction_mₑ": {"in the ab plane": 4.0, "along c": 2.8}, "hole_density_of_states_mass_mₑ": 2.9, "effective_density_of_valence_states_at_300_K_per_cm3": 1.2e+20, "valence_top_at": "zone-boundary point k = (0, 0, 1)", "distance_to_the_next_valence_band_of_its_spin_eV": 0.0, "distance_to_the_valence_top_of_the_other_spin_eV": 0.01}, "ground_state": {"method": "r²SCAN+U+rVV10", "program": "dft", "energy_above_hull_meV_per_atom": 0, "magnetic_order": "ferromagnetic", "kind_of_order_is_decided_in_this_method": false}, "notes_on_the_results": {"notes": ["The remaining notes are on the crystal's structure and ground state.", "The magnetic order is undecided, since the lowest states are too close to rank with confidence. The spins lie 7.1 Å or more apart and hardly couple, so they would be paramagnetic at all but the lowest temperatures.", "The gap depends on the order: in r²SCAN+U+rVV10 and on the same k-points, another state, with opposed spins and no net moment, has a gap that is 0.14 eV wider."], "on_the_method": {"known_error": "We have no test on magnets or on bands as narrow as its electrons' and holes', whose masses depend strongly on the functional and the U, and whose real carriers often hop as small polarons."}}, "run_times": {"this_property": ["r²SCAN+U+rVV10 single point with band energies, 5 runs (18 atoms, 75 k-points, spin-polarised): from 28 s (bands at 12 k-points) to 4.2 min (bands at 320 k-points) on 16 vCPUs (AMD EPYC), summing to 13 min.", "BoltzTraP2, band interpolation and Boltzmann transport (18 atoms, 25 bands, 283 irreducible k-points): 8 s on 4 vCPUs (AMD EPYC).", "Together these used 3.5 vCPU-hours."]}}